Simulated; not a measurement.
{"formula": "Y4SnPS2", "space_group": "P2/m", "property": "Mössbauer parameters", "of": {"nucleus": "119Sn"}, "method": {"name": "r²SCAN", "program": "dft", "known_error": "In our tests its isomer shifts missed 27 measured ones by 0.12 mm/s on average, and its splittings were typically a quarter off, and too large for tin(II)."}, "notes": ["The parameters are for atoms at rest. Velocities are for the γ ray of 23.87 keV. The splitting has the sign of eQVzz, for the excited level's tabulated quadrupole moment Q of −132 mb (Stone, IAEA, INDC(NDS)-0833, 2021).", "The isomer shift is against CaSnO₃ or SnO₂, from the density at the nucleus by a straight line that is fitted to the measured shifts of 27 sites. How well it ranks similar crystals hasn't been tested.", "Spin–orbit coupling is left out, which can move the gradients at and beside Sn. In our tests it moved some heavy elements' by next to nothing, and Bi's in Bi₂Se₃ by over half."], "structure": {"cell": {"a": 7.041, "b": 4.072, "c": 7.097, "beta": 109.6}, "sites": [["Y", "2m", 0.2477, 0, 0.7396], ["Y", "2n", 0.2572, 0.5, 0.2634], ["Sn", "1a", 0, 0, 0], ["P", "1f", 0, 0.5, 0.5], ["S", "1e", 0.5, 0.5, 0], ["S", "1g", 0.5, 0, 0.5]], "relaxed_in": "r²SCAN", "starting_structure": "a calculated one from the Alexandria database"}, "values": {"sites": {"Sn": {"isomer_shift_mm_per_s": 1.94, "quadrupole_splitting_mm_per_s": -0.26, "Vzz_1e21_V_per_m2": 3.13, "asymmetry": 0.14, "Vzz_axis": "along b"}}}, "ground_state": {"method": "r²SCAN", "program": "dft", "energy_above_hull_meV_per_atom": 76, "magnetic_order": "none"}, "notes_on_the_results": {"notes": ["At Sn, a coarser mesh of k-points changes the quadrupole splitting by 0.01 mm/s.", "By Löwdin's projections, Sn's valence shell holds 1.33 s and 3.33 p electrons, of which the p orbital along the axis of Vzz holds 1.07 electrons, and the two across it 1.13 each on average. These counts move charge from anions to cations, so they compare only between sites with like neighbours, and to about 0.03 electron. In our tests an imbalance of under 0.2 electron followed the gradient poorly. In a few test crystals an s electron was worth about +3.6 mm/s of shift, and a p electron −0.4."]}, "run_times": {"this_property": ["r²SCAN single point with electric field gradients, 2 runs (8 atoms): 11 s (960 k-points) and 22 s (1,920 k-points) on 16 vCPUs (AMD EPYC).", "r²SCAN single point (8 atoms, 432 k-points): 10 s on 16 vCPUs (AMD EPYC).", "Together these used 11 vCPU-minutes."]}}